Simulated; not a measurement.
{"formula": "PdGaF5", "space_group": "Immm", "property": "relaxed structure and formation energy", "method": {"name": "r²SCAN", "program": "dft", "known_error": "On oxides and halides in our tests, it missed measured formation enthalpies by 0.07 eV per atom and volumes by 1% on average. Its competing phases and elements may have used any of our builds. Put on one zero, their energies agreed within 0.13 meV per atom in nine of ten, but about one magnetic run in fifty ended in another state."}, "notes": ["A learned potential took the relaxation's first steps, and DFT finished it. No distortion of lower symmetry was looked for, except any that an order of spins or orbitals brings, so the crystal may be unstable against one.", "The hull is built from a list of measured and predicted phases of these elements, in the same method. Most of those were relaxed by a learned potential and then loosely by DFT, which in a few left the potential's cell as it was.", "In our tests the cohesive energies of 22 transition metals missed by 0.4 eV per atom on average, and a compound carries its elements' errors in proportion.", "A label such as F1 counts that element's sites, in the structure's order.", "The formation energy is relative to fcc Pd (ferromagnetic in r²SCAN, unlike the real metal; the moments lower that metal by about 10 meV per Pd atom), α-Ga and F₂ molecules.", "Our list of phases has no other structure of this formula, so none was compared.", "Its gap is called direct or indirect in the zone of the magnetic cell, which is twice as large as the crystal's primitive cell and folds its bands.", "r²SCAN can choose the wrong magnetic order, or give one to a crystal that really has none."], "caution": "Some of these results are doubtful; see the notes after them.", "values": {"formation_energy_eV_per_atom": -2.21, "energy_above_hull_meV_per_atom": 54, "cohesive_energy_eV_per_atom": 3.83, "band_gap_eV": 1.58, "gap_is_direct": false, "least_direct_gap_eV": 1.73, "density_g_per_cm3": 4.78, "volume_Å3_per_atom": 13.45, "magnetic_order": "antiferromagnetic", "kind_of_order_is_decided_in_this_method": true, "net_moment_μB_per_formula_unit": 0.0, "dimensions_of_bonding": 3, "is_polar": false, "nearest_neighbours_Å": {"Ga–F": 1.85, "Pd–F": 2.11}, "neighbours": {"Pd": "6 F (2 at 2.11 and 4 at 2.25 Å) [PdF₆ octahedron, angles 69 to 111°]", "Ga": "6 F (2 at 1.85, 2 at 1.86 and 2 at 1.92 Å) [GaF₆ octahedron]", "F1": "2 Ga at 1.86 Å (180° apart)", "F2": "1 Ga at 1.92 Å and 2 Pd at 2.25 Å", "F3": "1 Ga at 1.85 Å and 1 Pd at 2.11 Å (Ga–F–Pd 180°)"}, "shortest_distances_of_other_pairs_Å": {"Pd–Ga": 3.7, "Pd–Pd": 3.72, "Ga–Ga": 3.72}, "lowest_mixture_of_other_formulas": [{"formula": "GaF3", "space_group": "R-3c", "share_of_atoms": 0.571, "formation_energy_eV_per_atom": -2.903, "structure_is_from": "the Materials Project"}, {"formula": "PdF2", "space_group": "Pa-3", "share_of_atoms": 0.429, "formation_energy_eV_per_atom": -1.412, "structure_is_from": "the Materials Project"}], "energy_above_that_mixture_meV_per_atom": 54}, "structure": {"cell": {"a": 3.723, "b": 6.388, "c": 7.919}, "sites": [["Pd", "2a", 0, 0, 0], ["Ga", "2c", 0.5, 0.5, 0], ["F", "2d", 0.5, 0, 0.5], ["F", "4h", 0, 0.3008, 0.5], ["F", "4i", 0, 0, 0.2663]], "relaxed_in": "r²SCAN", "before_relaxation": {"source": "a calculated one from the Alexandria database", "space_group": "Immm", "cell": {"a": 3.769, "b": 6.557, "c": 8.017}, "sites": [["Pd", "2a", 0, 0, 0], ["Ga", "2c", 0.5, 0.5, 0], ["F", "2d", 0.5, 0, 0.5], ["F", "4h", 0, 0.2989, 0.5], ["F", "4i", 0, 0, 0.266]]}}, "notes_on_the_results": {"notes": ["Through its 6 F, Pd shares edges with 2 Pd, and corners with 6 Ga. Through its 6 F, Ga shares corners with 6 Pd and 2 Ga (Ga–F–Ga 180°).", "The PdF₂ in the mixture lies 2 meV per atom below its usual form, which is in space group P4_2/mnm (COD 2310524).", "Without a U, the gap in r²SCAN of a compound with moments on an open d shell can be several times too narrow."]}, "run_times": {"relaxation_and_ground_state": ["The learned potential PET-MAD, first guess at the structure, which DFT may not use (7 atoms): 14 s on 4 vCPUs (AMD EPYC).", "r²SCAN single point, 13 runs: from 5 s (7 atoms, 72 k-points, light settings) to 13 s (7 atoms, 432 k-points, spin-polarised) on 4 vCPUs (AMD EPYC), summing to 1.7 min.", "r²SCAN single point, 3 runs (spin-polarised): from 6 s (28 atoms, 32 k-points, light settings) to 14 s (14 atoms, 243 k-points) on 16 vCPUs (AMD EPYC), summing to 29 s.", "r²SCAN relaxation, 2 runs (spin-polarised, 6 steps): 8 s (14 atoms, 45 k-points) and 14 s (7 atoms, 256 k-points) on 16 vCPUs (AMD EPYC).", "r²SCAN single point with band energies, 2 runs (14 atoms, 243 k-points, spin-polarised): 9 s (bands at 15 k-points) and 14 s (bands at 90 k-points) on 16 vCPUs (AMD EPYC).", "Together these used 27 vCPU-minutes."]}}